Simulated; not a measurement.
{"formula": "Sn(PO4)F", "space_group": "Pnma", "property": "Mössbauer parameters", "of": {"nucleus": "119Sn"}, "method": {"name": "r²SCAN", "program": "dft", "known_error": "In our tests its isomer shifts missed 27 measured ones by 0.12 mm/s on average, and its splittings were typically a quarter off, and too large for tin(II)."}, "notes": ["The parameters are for atoms at rest. Velocities are for the γ ray of 23.87 keV. The splitting has the sign of eQVzz, for the excited level's tabulated quadrupole moment Q of −132 mb (Stone, IAEA, INDC(NDS)-0833, 2021).", "The isomer shift is against CaSnO₃ or SnO₂, from the density at the nucleus by a straight line that is fitted to the measured shifts of 27 sites. How well it ranks similar crystals hasn't been tested.", "Spin–orbit coupling is left out, which can move the gradients at and beside Sn. In our tests it moved some heavy elements' by next to nothing, and Bi's in Bi₂Se₃ by over half.", "The remaining notes are on the crystal's structure and ground state.", "The gap in r²SCAN is typically 20 to 30% too narrow, by our tests."], "values": {"sites": {"Sn": {"isomer_shift_mm_per_s": -0.28, "quadrupole_splitting_mm_per_s": -1.52, "Vzz_1e21_V_per_m2": 18.2, "asymmetry": 0.19, "Vzz_axis": "towards a neighbouring F"}}}, "structure": {"cell": {"a": 7.731, "b": 6.4, "c": 7.254}, "sites": [["Sn", "4c", 0.1264, 0.25, 0.248], ["P", "4c", 0.3732, 0.25, 0.6285], ["O", "4c", 0.0399, 0.25, 0.9872], ["O", "4c", 0.2111, 0.25, 0.5077], ["O", "8d", 0.1284, 0.5607, 0.2575], ["F", "4c", 0.3775, 0.25, 0.1536]], "relaxed_in": "r²SCAN", "starting_structure": "a calculated one from the Materials Project"}, "ground_state": {"method": "r²SCAN", "program": "dft", "energy_above_hull_meV_per_atom": 0, "magnetic_order": "none"}, "notes_on_the_results": {"notes": ["By Löwdin's projections, Sn's valence shell holds 0.73 s and 1.31 p electrons, of which the p orbital along the axis of Vzz holds 0.38 electrons, and the two across it 0.46 each on average. These counts move charge from anions to cations, so they compare only between sites with like neighbours, and to about 0.03 electron. In our tests an imbalance of under 0.2 electron followed the gradient poorly. In a few test crystals an s electron was worth about +3.6 mm/s of shift, and a p electron −0.4."]}, "run_times": {"this_property": ["r²SCAN single point with electric field gradients (28 atoms, 120 k-points): 9 s on 16 vCPUs (AMD EPYC).", "r²SCAN single point (28 atoms, 120 k-points): 15 s on 16 vCPUs (AMD EPYC).", "Together these used 6.4 vCPU-minutes."]}}